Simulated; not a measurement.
{"series": "Al on Ba's site in different crystals", "what_changes": "the host, in order of its band gap", "about": "These values are gathered from the members' own records, and the series may have further members that aren't given here. A pair of members is compared in the methods that have both. The methods disagree on it if two put it in opposite orders, each by more than any stated margin, and it's otherwise too close to tell if one is within that margin. Signs are counted likewise. A percentage is null where the mean size is within the margin. Agreement between methods doesn't show that they're right.", "quantities": [{"quantity": "formation energy from the elements at 0 K, with the Fermi level in mid-gap, in eV", "methods_and_checks": ["The guest comes from its element at 0 K, and any atom that it replaces returns to its own, so no compound limits their chemical potentials. The Fermi level is in the middle of HSE06's gap, and each method has its own lowest charge there. The elements have r²SCAN's structures and magnetic orders in each method, but for weak moments and moves worth under 0.05 eV, and any change that r²SCAN found in a larger supercell is added in each. Unless it's noted otherwise, the r²SCAN and rev-vdW-DF2 values are VASP's, shifted by our DFT code's difference from it on single points in r²SCAN. The HSE06 value comes from the same code and supercells as its levels, with no dispersion forces. The rev-vdW-DF2 value comes from single points in VASP on r²SCAN's structures and spins, at each charge within 0.5 eV of the lowest in r²SCAN. HSE06's and rev-vdW-DF2's formation energies haven't been checked against measurements."], "members": [{"member": "BaTiO3 (P4mm)", "note": "The host is probably unstable at 0 K.", "r²SCAN": 1.51, "HSE06": 1.07, "rev-vdW-DF2": 1.8}, {"member": "BaTiO3 (R3m)", "r²SCAN": 2.06, "HSE06": 1.76, "rev-vdW-DF2": 2.29}], "agreement": {"margin": 0.1, "all methods": {"on_each_member's_sign": {"agree": 2, "disagree": 0}, "on_each_pair's_order": {"agree": 1, "disagree": 0}}, "HSE06 against r²SCAN": {"on_each_member's_sign": {"agree": 2, "disagree": 0}, "on_each_pair's_order": {"agree": 1, "disagree": 0}, "mean_difference": -0.37, "mean_absolute_difference_as_percent_of_the_mean_size": 20.7, "mean_absolute_difference_in_changes_between_members_as_percent_of_their_mean_size": 25.5}, "rev-vdW-DF2 against r²SCAN": {"on_each_member's_sign": {"agree": 2, "disagree": 0}, "on_each_pair's_order": {"agree": 1, "disagree": 0}, "mean_difference": 0.26, "mean_absolute_difference_as_percent_of_the_mean_size": 14.6, "mean_absolute_difference_in_changes_between_members_as_percent_of_their_mean_size": 10.9}}}]}